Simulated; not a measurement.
{"formula": "Hf2ZrNiPd3As4", "space_group": "Pm", "property": "relaxed structure and formation energy", "method": {"name": "r²SCAN", "program": "dft", "known_error": "On compounds other than oxides and halides in our tests, it missed measured formation enthalpies by 0.06 eV per atom and volumes by 1.6% on average. Its competing phases and elements may have used any of our builds. Put on one zero, their energies agreed within 0.13 meV per atom in nine of ten, but about one magnetic run in fifty ended in another state."}, "notes": ["A learned potential took the relaxation's first steps, and DFT finished it. No distortion of lower symmetry was looked for, except any that an order of spins or orbitals brings, so the crystal may be unstable against one.", "The values with spin–orbit coupling rest on a further run, with no atom moved. All the others leave it out.", "The hull is built from a list of measured and predicted phases of these elements, in the same method. Most of those were relaxed by a learned potential and then loosely by DFT, which in a few left the potential's cell as it was.", "In our tests the cohesive energies of 22 transition metals missed by 0.4 eV per atom on average, and a compound carries its elements' errors in proportion.", "The states at the Fermi level are averaged over about 0.1 eV.", "A label such as Hf1 counts that element's sites, in the structure's order.", "The formation energy is relative to hcp Hf, ω-Zr (lower in r²SCAN than its usual form), ferromagnetic fcc Ni, fcc Pd (ferromagnetic in r²SCAN, unlike the real metal; the moments lower that metal by about 10 meV per Pd atom) and black As (not its usual form).", "Our list of phases has no other structure of this formula, so none was compared."], "values": {"formation_energy_eV_per_atom": -0.849, "energy_above_hull_meV_per_atom": 20, "cohesive_energy_eV_per_atom": 5.11, "band_gap_eV": 0.0, "states_at_fermi_level_per_eV_per_atom": 0.09, "unenhanced_sommerfeld_coefficient_mJ_per_K2_per_mol_of_atoms": 0.21, "density_g_per_cm3": 9.68, "volume_Å3_per_atom": 17.56, "magnetic_order": "none", "formation_energy_with_spin_orbit_eV_per_atom": -0.846, "band_gap_with_spin_orbit_eV": 0.0, "states_at_fermi_level_with_spin_orbit_per_eV_per_atom": 0.09, "dimensions_of_bonding": 3, "is_polar": true, "nearest_neighbours_Å": {"Ni–As": 2.4, "Pd–As": 2.45, "Hf–As": 2.63, "Zr–As": 2.72}, "neighbours": {"Hf1": "5 As (1 at 2.63, 2 at 2.66 and 2 at 2.78 Å), 2 Ni at 2.96 Å, 4 Pd (1 at 3.01, 2 at 3.03 and 1 at 3.32 Å) and 2 Zr at 3.36 and 3.47 Å [1 more As at 3.67 Å]", "Hf2": "5 As (2 at 2.75, 1 at 2.85 and 2 at 2.88 Å), 5 Pd (1 at 2.89, 2 at 2.92 and 2 at 3.03 Å), 1 Ni at 3.09 Å and 2 Zr at 3.48 Å", "Zr": "5 As (1 at 2.72, 2 at 2.78 and 2 at 2.79 Å), 4 Pd (1 at 2.98, 2 at 3.00 and 1 at 3.19 Å), 2 Ni at 2.99 Å and 4 Hf (1 at 3.36, 1 at 3.47 and 2 at 3.48 Å)", "Ni": "4 As (2 at 2.40, 1 at 2.45 and 1 at 2.58 Å), 2 Pd at 2.92 Å, 3 Hf (2 at 2.96 and 1 at 3.09 Å) and 2 Zr at 2.99 Å [NiAs₄ tetrahedron, angles 94 to 118°]", "Pd1": "4 As (1 at 2.45, 2 at 2.49 and 1 at 2.56 Å), 2 Ni at 2.92 Å, 3 Hf (1 at 3.01 and 2 at 3.03 Å) and 1 Zr at 3.19 Å [PdAs₄ tetrahedron, angles 96 to 121°]", "Pd2": "4 As (1 at 2.52, 2 at 2.62 and 1 at 2.76 Å), 2 Pd at 2.80 Å, 3 Hf (2 at 2.92 and 1 at 3.32 Å) and 1 Zr at 2.98 Å [PdAs₄ tetrahedron, angles 95 to 118°]", "Pd3": "4 As (1 at 2.53, 2 at 2.55 and 1 at 2.71 Å), 2 Pd at 2.80 Å, 3 Hf (1 at 2.89 and 2 at 3.03 Å) and 2 Zr at 3.00 Å [PdAs₄ tetrahedron, angles 95 to 118°]", "As1": "4 Pd (1 at 2.45, 2 at 2.55 and 1 at 2.76 Å) and 3 Hf (1 at 2.63 and 2 at 2.88 Å)", "As2": "2 Ni at 2.40 Å, 2 Pd at 2.52 and 2.56 Å, 1 Zr at 2.72 Å and 2 Hf at 2.75 Å", "As3": "3 Pd (2 at 2.49 and 1 at 2.53 Å), 1 Ni at 2.58 Å, 3 Hf (2 at 2.78 and 1 at 2.85 Å) and 2 Zr at 2.78 Å", "As4": "1 Ni at 2.45 Å, 3 Pd (2 at 2.62 and 1 at 2.71 Å), 2 Hf at 2.66 Å and 2 Zr at 2.79 Å"}, "shortest_distances_of_other_pairs_Å": {"Hf–Hf": 3.86, "Zr–Zr": 3.86, "Ni–Ni": 3.86}, "lowest_mixture_of_other_formulas": [{"formula": "Hf3Pd4As4", "space_group": "Pm", "share_of_atoms": 0.651, "formation_energy_eV_per_atom": -0.847, "structure_is_from": "OQMD"}, {"formula": "Zr2Ni3As3", "space_group": "Pnma", "share_of_atoms": 0.242, "formation_energy_eV_per_atom": -0.861, "structure_is_from": "OQMD"}, {"formula": "Zr3Pd4As4", "space_group": "Pm", "share_of_atoms": 0.064, "formation_energy_eV_per_atom": -0.934, "structure_is_from": "OQMD"}, {"formula": "ZrAs", "space_group": "P6_3/mmc", "share_of_atoms": 0.026, "formation_energy_eV_per_atom": -1.332, "structure_is_from": "the Materials Project"}, {"formula": "HfPd3", "space_group": "P6_3/mmc", "share_of_atoms": 0.017, "formation_energy_eV_per_atom": -0.881, "structure_is_from": "the Materials Project"}], "energy_above_that_mixture_meV_per_atom": 20}, "structure": {"cell": {"a": 6.55, "b": 3.86, "c": 7.644, "beta": 91.83}, "sites": [["Hf", "1a", 0, 0, 0], ["Hf", "1b", 0.4323, 0.5, 0.4998], ["Zr", "1a", 0.5042, 0, 0.8748], ["Ni", "1b", 0.8147, 0.5, 0.7482], ["Pd", "1a", 0.1094, 0, 0.62], ["Pd", "1a", 0.6031, 0, 0.2586], ["Pd", "1b", 0.3276, 0.5, 0.1291], ["As", "1a", 0.1881, 0, 0.3087], ["As", "1a", 0.7204, 0, 0.5763], ["As", "1b", 0.2048, 0.5, 0.8113], ["As", "1b", 0.7312, 0.5, 0.0588]], "relaxed_in": "r²SCAN", "before_relaxation": {"source": "a calculated one from the Open Quantum Materials Database", "space_group": "Pm", "cell": {"a": 6.577, "b": 3.881, "c": 7.714, "beta": 91.38}, "sites": [["Hf", "1a", 0, 0, 0], ["Hf", "1b", 0.4324, 0.5, 0.4997], ["Zr", "1a", 0.504, 0, 0.8722], ["Ni", "1b", 0.8142, 0.5, 0.7454], ["Pd", "1a", 0.1081, 0, 0.6213], ["Pd", "1a", 0.6025, 0, 0.2567], ["Pd", "1b", 0.3237, 0.5, 0.1299], ["As", "1a", 0.1845, 0, 0.31], ["As", "1a", 0.7204, 0, 0.5719], ["As", "1b", 0.2055, 0.5, 0.811], ["As", "1b", 0.729, 0.5, 0.0564]]}}, "notes_on_the_results": {"notes": ["Through its 5 As, Hf1 shares edges with 2 Hf, 2 Zr, 2 Ni and 4 Pd, and corners with 4 Hf (Hf–As–Hf 134 to 135°), 4 Zr and 8 Pd. Through its 5 As, Hf2 shares edges with 2 Hf, 2 Zr, 1 Ni and 5 Pd, and corners with 4 Hf (Hf–As–Hf 134 to 135°), 3 Ni and 5 Pd. Through its 5 As, Zr shares edges with 4 Hf, 2 Zr, 2 Ni and 4 Pd, and corners with 4 Hf, 2 Ni and 6 Pd. Through its 4 As, Ni shares edges with 3 Hf, 2 Zr and 2 Pd, and corners with 3 Hf, 2 Zr, 2 Ni (Ni–As–Ni 107°) and 6 Pd. Through its 4 As, Pd1 shares edges with 3 Hf, 1 Zr and 2 Ni, and corners with 5 Hf, 3 Zr and 8 Pd (Pd–As–Pd 102 to 129°). Through its 4 As, Pd2 shares edges with 3 Hf, 1 Zr and 2 Pd, and corners with 3 Hf, 3 Zr, 4 Ni and 4 Pd (Pd–As–Pd 95 to 113°). Through its 4 As, Pd3 shares edges with 3 Hf, 2 Zr and 2 Pd, and corners with 5 Hf, 2 Ni and 6 Pd (Pd–As–Pd 98 to 129°).", "No lower state came from starting with parallel or opposed spins.", "It has no gap, as the valence and conduction bands overlap, by at least 0.38 eV.", "With spin–orbit coupling it has no gap, as the valence and conduction bands overlap by at least 0.35 eV. Without it there is none, as they overlap by at least 0.38 eV. The two overlaps come from different k-points, so a change in them needn't all be the coupling's."]}, "run_times": {"relaxation_and_ground_state": ["The learned potential PET-OMat, first guess at the structure, which DFT may not use (11 atoms): 8 s on 4 vCPUs (AMD EPYC).", "r²SCAN single point, 5 runs (11 atoms): from 24 s (168 k-points, light settings) to 80 s (54 k-points, spin-polarised) on 4 vCPUs, summing to 4.2 min.", "r²SCAN single point, 8 runs: from 16 s (11 atoms, 168 k-points, spin-polarised, light settings) to 1.8 min (22 atoms, 84 k-points, spin-polarised, light settings) on 16 vCPUs, summing to 5.0 min.", "r²SCAN relaxation (11 atoms, 200 k-points, 6 steps): 24 s on 16 vCPUs (AMD EPYC).", "r²SCAN single point with band energies, 3 runs (11 atoms, 240 k-points): from 17 s (bands at 38 k-points) to 48 s (bands at 1,081 k-points) on 16 vCPUs (AMD EPYC), summing to 1.7 min.", "r²SCAN single point with band energies (11 atoms, 240 k-points, bands at 10 k-points): 1.7 min on 4 vCPUs (Intel Xeon).", "r²SCAN single point with density of states (11 atoms, 96 k-points, 768-point k-mesh for the density of states): 21 s on 16 vCPUs (AMD EPYC).", "r²SCAN+SOC single point with density of states (11 atoms, 96 k-points, 768-point k-mesh for the density of states): 76 s on 16 vCPUs (AMD EPYC).", "r²SCAN+SOC single point with band energies (11 atoms, 96 k-points, bands at 15 k-points): 26 s on 16 vCPUs (AMD EPYC).", "Together these used 2.8 vCPU-hours."]}}